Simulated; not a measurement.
{"formula": "FrIrCl6", "space_group": "R-3m", "property": "magnetocrystalline anisotropy and orbital moments", "method": {"name": "r²SCAN with spin–orbit coupling, by second variation with a local stand-in for r²SCAN's exchange–correlation kernel in the spins' response", "program": "dft", "known_error": "On 20 ferromagnetic metals in our tests, given their measured structures and orders, it had the measured easy direction for 15 and the anisotropy constant within a factor of two for 10, but another order can reverse its sign."}, "notes": ["These values belong to the calculated collinear order, which may well not be the real one, and another order would have others.", "The finest k-mesh has 1,568 points, with 133 empty bands and a smearing of 0.1 eV.", "The remaining notes are on the crystal's structure and ground state.", "Nearly all the compounds of Fr from which the hull is built are copies of like elements' compounds, so a missing competing phase is likelier than usual.", "Without a U, r²SCAN+rVV10 can turn an insulating oxide or halide with moments into a metal.", "The magnetic orders were compared without spin–orbit coupling, which is strong on Ir, and can change which is lowest.", "r²SCAN+rVV10 can give a metal moments that are too large, or that the real one lacks, and can choose the wrong order."], "caution": "The crystal's structure or ground state is in some doubt; see the notes after the results.", "values": {"anisotropy_constant_MJ_per_m3": null}, "structure": {"cell": {"a": 6.703, "c": 18.034}, "sites": [["Fr", "3a", 0, 0, 0], ["Ir", "3b", 0, 0, 0.5], ["Cl", "18h", 0.1625, 0.8375, 0.427]], "relaxed_in": "r²SCAN+rVV10", "starting_structure": "a guess, made by putting other elements into another crystal's structure, with its cell estimated from like compounds, by learned potentials and a fit to DFT's volumes"}, "ground_state": {"method": "r²SCAN+rVV10", "program": "dft", "energy_above_hull_meV_per_atom": 33, "magnetic_order": "ferromagnetic"}, "notes_on_the_results": {"notes": ["None of the figures below is given as a value, since it is an oxide or a halide that comes out as a metal, which is often false and then spoils the anisotropy.", "Spin–orbit coupling is added to the collinear state by second variation. In r²SCAN the spin moments within atomic spheres are Ir 0.90, Cl 0.11 μB. The net spin moment gives μ₀M = 0.10 T.", "The easy axis comes out as c. Spins at right angles to it, along a, cost 26.90 meV per magnetic atom more, so K = 18.43 MJ/m³, to within about 1.51 from the k-points and their smearing.", "Orbital moments within atomic spheres, in second variation, with the spins along c and then along a, and positive where parallel to the atom's spin: Ir 0.308 and 0.266; Cl 0.027 and 0.023 μB.", "The remaining notes are on the crystal's structure and ground state.", "The Ir ions lie on a symmetry axis and, by a rough count from the net moment, may have their d level partly filled. Uniform strains that split it led to no clearly lower state, but no run started from a Jahn–Teller distortion that alternates from ion to ion. So r²SCAN+rVV10 could have missed a gap that needs such a distortion, or an order of the orbitals or charges.", "Spin–orbit coupling takes the ground state's density of states at the Fermi level from 0.53 to 0.39 per eV per atom.", "By the formula's charges, its Ir has four 5d electrons, and in an octahedron spin–orbit coupling usually leaves such an ion with no moment (J = 0). So the real crystal may well have no moments on Ir, and no order of them. In our tests K₂OsBr₆ and Ba₂YIrO₆ kept their moments even with the coupling, though both are really non-magnetic (Warzanowski et al., doi:10.1103/PhysRevB.108.125120, 2023; and Hammerath et al., arXiv:1707.06027, 2017)."]}, "run_times": {"this_property": ["r²SCAN single point with force-theorem magnetic anisotropy (8 atoms, 196 k-points, spin-polarised): 1.8 min on 4 vCPUs (Intel Xeon).", "r²SCAN single point with force-theorem magnetic anisotropy (8 atoms, 196 k-points, 1,568-point k-mesh for the non-self-consistent bands, spin-polarised): 1.8 min on 16 vCPUs (Intel Xeon).", "pymatgen, Ewald sums of magnetic dipoles: 1 s on 4 vCPUs (Intel Xeon).", "Together these used 36 vCPU-minutes."]}}